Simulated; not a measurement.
{"formula": "C10H12S4", "space_group": "P-1", "property": "Bader charges", "method": {"name": "r²SCAN+rVV10, with Bader's analysis of the density", "program": "our DFT code", "known_error": "In our tests on over 100 crystals, our DFT code's and VASP's mean charges of an element differed by 0.01 e in the median, and by about 0.3 e at most, in perchlorates, where our DFT code's match a calculation with all the electrons."}, "notes": ["Sites are numbered by element in the order of the structure's list, and are given only where an element's atoms differ by 0.05 e or more.", "A Bader charge is not an oxidation state: in a salt it's usually smaller, and in an alloy it also counts how the atoms share the space.", "Our own script averages the atoms' charges, and gives any maximum of the density on a bond between two like atoms of a non-metal or metalloid to those atoms.", "The remaining notes are on the crystal's structure and ground state.", "In a crystal of molecules, the gap in r²SCAN+rVV10 was typically 35 to 45% narrower than by G₀W₀ in our tests."], "values": {"mean_charges_e": {"C": -0.12, "H": 0.03, "S": 0.23}, "charges_of_unlike_sites_e": {"C1": -0.32, "C2": -0.02, "C3": -0.02, "C4": -0.35, "C5": 0.09}, "mean_basin_volumes_Å3": {"C": 9.7, "H": 6.4, "S": 23.8}}, "structure": {"cell": {"a": 5.963, "b": 6.28, "c": 7.767, "alpha": 107.12, "beta": 100.11, "gamma": 95.57}, "sites": [["C", "2i", 0.0151, 0.1132, 0.0298], ["C", "2i", 0.2671, 0.7652, 0.5774], ["C", "2i", 0.3129, 0.1916, 0.6901], ["C", "2i", 0.3878, 0.0084, 0.1884], ["C", "2i", 0.4097, 0.984, 0.7003], ["H", "2i", 0.2297, 0.7662, 0.4344], ["H", "2i", 0.1413, 0.1862, 0.7224], ["H", "2i", 0.1007, 0.7403, 0.616], ["H", "2i", 0.4191, 0.3471, 0.785], ["H", "2i", 0.3501, 0.6186, 0.5803], ["H", "2i", 0.2915, 0.2012, 0.5496], ["S", "2i", 0.2097, 0.753, 0.0405], ["S", "2i", 0.2774, 0.2568, 0.1726]], "relaxed_in": "r²SCAN+rVV10", "starting_structure": "a measured one from the Crystallography Open Database"}, "ground_state": {"method": "r²SCAN+rVV10", "program": "our DFT code", "energy_above_hull_meV_per_atom": 165, "magnetic_order": "none"}, "notes_on_the_results": {"notes": ["The remaining notes are on the crystal's structure and ground state.", "Its volume ends 8% smaller than in the measured structure from which it began. The calculation leaves out thermal and zero-point expansion."]}, "run_times": {"this_property": ["Our DFT code, r²SCAN+rVV10 single point with Bader charges (26 atoms, 160 k-points): 7 s on 16 vCPUs (AMD EPYC)."]}}